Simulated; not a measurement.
{"formula": "BaMoCoP2", "space_group": "I-4m2", "property": "magnetocrystalline anisotropy and orbital moments", "method": {"name": "r²SCAN with spin–orbit coupling, in the projected form, by second variation, summed by tetrahedra", "program": "dft", "known_error": "On 20 ferromagnetic metals in our tests, given their measured structures and orders, it had the measured easy direction for 16 and the anisotropy constant within a factor of two for 10, but another order can reverse its sign. r²SCAN has no unique form for spins that can tilt. On 60 random magnets with small cells, in the DFT code but with smearing, older PAW data and coarser k-meshes, the spin–orbit part in its multicollinear form, which we trust less, differed from the projected form's by a median of 21%, and had the other sign for 6. In the projected form, second variation came within 10% of self-consistent runs for 56 of the 58 of those that had both."}, "notes": ["In the calculated order, spins are opposed in all of the Co–Co pairs at 3.91 Å and in none at 5.53 Å. The real crystal's pattern can be another.", "The anisotropy is for 0 K, and includes the dipolar energy. We haven't tested the orbital moments against measurements.", "The remaining notes are on the crystal's structure and ground state.", "r²SCAN puts the magnetic metals Cr, Fe and Co too low in energy beside many of their compounds, so one that has been made can seem unstable, most of all where that element is among its competing phases.", "r²SCAN can give a metal moments that are too large, or that the real one lacks, and can choose the wrong order."], "structure": {"cell": {"a": 3.914, "c": 12.977}, "sites": [["Ba", "2a", 0, 0, 0], ["Mo", "2c", 0, 0.5, 0.25], ["Co", "2d", 0, 0.5, 0.75], ["P", "4e", 0, 0, 0.3492]], "relaxed_in": "r²SCAN", "starting_structure": "a calculated one from the Alexandria database"}, "values": {"anisotropy_constant_MJ_per_m3": -0.27, "anisotropy_energy_meV_per_magnetic_atom": -0.17, "easy_plane_at_right_angles_to": "c", "direction_is_clear_of_the_k_point_error": true, "orbital_moments_μB": {"spins along c": {"Co": 0.043}, "spins along [110]": {"Co": 0.084}}}, "ground_state": {"method": "r²SCAN", "program": "dft", "energy_above_hull_meV_per_atom": 39, "magnetic_order": "antiferromagnetic"}, "notes_on_the_results": {"notes": ["Spin–orbit coupling is added to the collinear state by second variation. In r²SCAN the spin moments within atomic spheres are Co ±1.21 μB.", "The spins lie in the plane at right angles to c. Along c they cost 0.169 meV per magnetic atom more, so K = −0.272 MJ/m³, to within about 0.049 from the k-points and how they are summed. The order has less symmetry than the crystal, and this is for the domain whose spins are reversed by the shortest step along [1 −1 1] and kept by that along [111].", "In meV per magnetic atom, the energy along [110] less that along c is made of −0.212 from spin–orbit coupling in second variation with smearing, +0.042 from removing the smearing and +0.002 from the dipolar fields between the atoms (without a sample's shape). Half the change in each element's spin–orbit energy is Ba −0.044, Mo +0.007, Co −0.174, P +0.000. That splits what two elements cause together equally between them, and would add up to the first part if second order were exact.", "Orbital moments are means over a site's atoms, projected on orthogonalised (Löwdin) atomic orbitals, in second variation, and positive where parallel to the atom's spin.", "The dipolar part is summed over the spin density of the run without spin–orbit coupling. It leaves out each atom's field on itself, taking an atom to be all the points that lie nearest to it.", "In its projected form, r²SCAN sees the spin density only along the direction that is being tested, so a tilt of the spins away from that direction has no exchange field.", "The finest k-mesh has 2,400 points. The directions' energies are summed on it by tetrahedra, which have no smearing but converge more slowly with the k-mesh. The density, the spin and orbital moments and the elements' shares have a Gaussian smearing of 0.1 eV. The PAW data and the cutoff, of 561 eV, are the defaults of the DFT code."]}, "run_times": {"this_property": ["r²SCAN single point (10 atoms, 300 k-points, spin-polarised): 26 s on 4 vCPUs (Intel Xeon).", "NumPy and SciPy, dipolar sum over the spin density: 3 s on 4 vCPUs (Intel Xeon).", "r²SCAN single point with force-theorem magnetic anisotropy, continued from the converged state (10 atoms, 300 k-points, 2,400-point k-mesh for the non-self-consistent bands, spin-polarised): 6.4 min on 4 vCPUs (Intel Xeon).", "Together these used 28 vCPU-minutes."]}}